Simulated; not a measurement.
{"formula": "Rb3TlAs2", "space_group": "Ibam", "property": "Bader charges", "method": {"name": "r²SCAN+rVV10, with Bader's analysis of the density", "program": "our DFT code", "known_error": "In our tests on over 100 crystals, our DFT code's and VASP's mean charges of an element differed by 0.01 e in the median, and by about 0.3 e at most, in perchlorates, where our DFT code's match a calculation with all the electrons."}, "notes": ["A Bader charge is not an oxidation state: in a salt it's usually smaller, and in an alloy it also counts how the atoms share the space.", "Our own script averages the atoms' charges, and gives any maximum of the density on a bond between two like atoms of a non-metal or metalloid to those atoms.", "The values leave out spin–orbit coupling.", "The remaining notes are on the crystal's structure and ground state.", "Without spin–orbit coupling, a narrow gap in r²SCAN+rVV10 of a compound of Sb, Te, Hg or Tl can be too wide as well as too narrow."], "values": {"mean_charges_e": {"Rb": 0.73, "Tl": 0.26, "As": -1.22}, "mean_basin_volumes_Å3": {"Rb": 32.4, "Tl": 26.8, "As": 47.5}}, "structure": {"cell": {"a": 8.06, "b": 15.186, "c": 7.226}, "sites": [["Rb", "4a", 0, 0, 0.25], ["Rb", "8j", 0.2112, 0.3238, 0], ["Tl", "4b", 0.5, 0, 0.25], ["As", "8j", 0.1899, 0.5991, 0]], "relaxed_in": "r²SCAN+rVV10", "starting_structure": "a calculated one from the Alexandria database"}, "ground_state": {"method": "r²SCAN+rVV10", "program": "our DFT code", "energy_above_hull_meV_per_atom": 23, "magnetic_order": "none"}, "run_times": {"this_property": ["Our DFT code, r²SCAN+rVV10 single point with Bader charges (12 atoms, 96 k-points): 56 s on 4 vCPUs (Intel Xeon)."]}}